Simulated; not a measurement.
{"formula": "AgCl3", "space_group": "R-3m", "property": "effective masses", "method": {"name": "r²SCAN+rVV10 without spin–orbit coupling or phonons, as the bare bands' conductivity masses, averaged over each edge's carriers at 300 K", "program": "The DFT code and BoltzTraP2 26.3.1", "known_error": "We have no test on the edges of a gap that may lie between d levels, whose masses depend strongly on the functional."}, "notes": ["A carrier's mass is the harmonic mean over directions.", "The distance to the next band is the least at one k-point, among the states within 0.1 eV of the edge.", "Spin–orbit coupling splits a degenerate valence top, and can make the holes' density-of-states mass lighter.", "Coordinates of k are in the reciprocal axes of the conventional cell.", "The remaining notes are on the crystal's structure and ground state.", "DFT overbinds the Cl₃⁻ ion. In our test of the free ion, Cl⁻ and Cl₂ bind by 1.07 eV in CCSD(T), but by 1.50 in r²SCAN and 1.29 in HSE06. So a crystal that holds it can seem more stable than it is, by about that difference for each ion. In our tests on three salts of Br₃⁻ and I₃⁻, which are measured from the solid halogens, r²SCAN and HSE06 differed by under 0.1 eV, against 0.6 to 0.7 for those of F₃⁻."], "caution": "Some of these results are doubtful; see the notes after them.", "structure": {"cell": {"a": 3.948, "c": 22.514}, "sites": [["Ag", "3a", 0, 0, 0], ["Cl", "3b", 0, 0, 0.5], ["Cl", "6c", 0, 0, 0.3975]], "relaxed_in": "r²SCAN+rVV10", "starting_structure": "a calculated one from the Open Quantum Materials Database"}, "values": {"electron_mass_mₑ": 0.47, "electron_masses_by_direction_mₑ": {"in the ab plane": 1.2, "along c": 0.21}, "electron_density_of_states_mass_mₑ": 0.65, "effective_density_of_conduction_states_at_300_K_per_cm3": 1.3e+19, "conduction_bottom_at": "zone-boundary point k = (0, 0, 1.5)", "distance_to_the_next_conduction_band_eV": 3.8, "hole_mass_mₑ": 1.4, "hole_masses_by_direction_mₑ": {"in the ab plane": 1.8, "along c": 0.98}, "hole_density_of_states_mass_mₑ": 3.1, "effective_density_of_valence_states_at_300_K_per_cm3": 1.4e+20, "valence_top_at": "zone-boundary point k = (0, 0, 1.5)", "distance_to_the_next_valence_band_eV": 0.0}, "ground_state": {"method": "r²SCAN+rVV10", "program": "dft", "energy_above_hull_meV_per_atom": 105, "magnetic_order": "none"}, "notes_on_the_results": {"notes": ["Two bands meet at the valence top, to within 5 meV.", "The gap of these bands, 0.75 eV, is well under HSE06's with spin–orbit coupling, 1.69, so a light band's mass is probably too light.", "The remaining notes are on the crystal's structure and ground state.", "Another structure of this formula, one built by analogy with a form of AuCl₃, in space group P2_1/c, lies 25 meV per atom below the crystal.", "At its size, the gap in r²SCAN+rVV10 is typically 20 to 40% too narrow, by our tests, and can be under half the real one."]}, "run_times": {"this_property": ["r²SCAN+rVV10 single point with band energies, 6 runs (4 atoms, 256 k-points): from 9 s (bands at 66 k-points) to 13 s (bands at 320 k-points) on 4 vCPUs (Intel Xeon), summing to 65 s.", "BoltzTraP2, band interpolation and Boltzmann transport (4 atoms, 3 bands, 675 irreducible k-points): 27 s on 4 vCPUs (AMD EPYC).", "Together these used 6.1 vCPU-minutes."]}}